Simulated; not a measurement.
{"formula": "Mo2S3", "space_group": "P2_1/m", "property": "relaxed structure and ground state", "method": {"name": "MS2", "program": "VASP 6.6.1", "in_general": "The crystal is relaxed with density functional theory in VASP, a plane-wave PAW code, using MS2, a meta-GGA functional, with spin. DFT starts from a learned potential's guess (PET-MAD or PET-OMat) where that lies near the starting structure, and from the starting structure too where the guess goes far. A few collinear magnetic orders are tried wherever a moment survives, and the relaxation keeps the starting symmetry unless such an order lowers it. All this is at 0 K, for perfectly ordered crystals, without zero-point energy, spin–orbit coupling, a Hubbard U or long-range dispersion forces. VASP gives the energies, forces and stresses, and our own optimiser moves the atoms and the cell, with the stress corrected for the finite cutoff. In our tests, runs on one structure settled in states up to 0.17 eV per atom apart, and volumes were up to 8% too small.", "caveats": ["The ground state's runs didn't search the filling of the open d or f shell, so a state of lower energy, perhaps with a gap, may have been missed.", "In our tests on magnetic metals, MS2's runs in VASP on one structure settled in states up to 0.17 eV per atom apart."]}, "values": {"volume_Å3_per_atom": 16.5, "density_g_per_cm3": 5.8, "formation_energy_eV_per_atom": -0.725, "band_gap_eV": 0.0, "magnetic_order": "ferromagnetic", "net_spin_moment_μB_per_formula_unit": 0.15, "largest_atomic_spin_moment_μB": 0.09}, "structure": {"cell": {"a": 6.133, "b": 3.186, "c": 8.657, "beta": 102.72}, "sites": [["Mo", "2e", 0.1074, 0.25, 0.1241], ["Mo", "2e", 0.3143, 0.25, 0.511], ["S", "2e", 0.5026, 0.25, 0.302], ["S", "2e", 0.725, 0.25, 0.0154], ["S", "2e", 0.9723, 0.25, 0.6578]], "relaxed_in": "MS2", "starting_structure": "a measured one from the Crystallography Open Database", "before_relaxation": {"space_group": "P2_1/m", "cell": {"a": 6.092, "b": 3.208, "c": 8.634, "beta": 102.43}, "sites": [["Mo", "2e", 0.108, 0.25, 0.132], ["Mo", "2e", 0.31, 0.25, 0.509], ["S", "2e", 0.505, 0.25, 0.303], ["S", "2e", 0.729, 0.25, 0.016], ["S", "2e", 0.963, 0.25, 0.661]]}}, "measured": ["Measured at an unlisted temperature: a = 6.092 Å, b = 3.208 Å, c = 8.634 Å and β = 102.43° (Journal of Solid State Chemistry 2, 188, 1970; COD 1527605). The relaxed volume is 0.1% larger. In the measured cell, the relaxed fractional coordinates put every atom within 0.07 Å of its measured place. One Mo atom's 2 nearest Mo in the measured crystal lie at a mean of 2.87 Å, and in the relaxed one the same atoms lie at a mean of 2.76 Å. Either the calculation or the measurement may be at fault, since published coordinates are often much less sure than the cell."], "notes_on_the_results": {"notes": ["Relaxed Mo₂S₃: space group P2_1/m, 10 atoms in the primitive cell, 16.50 Å³ per atom, 5.80 g/cm³", "Neighbours: Mo1 has 6 S at 2.33 to 2.60 Å and 4 Mo (2 at 2.76 and 2 at 3.19 Å) [MoS₆ octahedron, uneven bonds, angles 76 to 108°]. Mo2 has 6 S at 2.35 to 2.68 Å and 4 Mo (2 at 2.82 and 2 at 3.19 Å) [MoS₆ octahedron, uneven bonds, angles 76 to 107°]. S1 has 4 Mo (1 at 2.35, 2 at 2.37 and 1 at 2.57 Å). S2 has 3 Mo (1 at 2.33 and 2 at 2.37 Å). S3 has 5 Mo (2 at 2.58, 2 at 2.60 and 1 at 2.68 Å).", "Formation energy: −0.725 eV per atom, from bcc Mo (space group Im-3m) and orthorhombic S₈ (space group Fddd).", "Magnetism: undecided, since no order with opposed spins was tried. The results here are for parallel spins, which make it ferromagnetic, with a net moment of 0.15 μB per formula unit (μ₀M = 0.021 T). The moments within atomic spheres, whose radii are about 0.4 of each atom's shortest bond and so grow with it, are Mo1 0.09 μB. DFT often gives a metal weak moments that the real one lacks, so these may not be real.", "This is the lowest state found from two collinear starts. On the structure relaxed from parallel spins, rougher runs with fewer k-points give the states these energies in meV per magnetic atom: parallel, 0; no moments, +2.2. With each relaxed and with the full k-points, the best other state lies 2.1 meV per magnetic atom higher. The atoms that count as magnetic here are half of the Mo.", "Band gap (MS2): none, so it is a metal. The density of states at the Fermi level, averaged over about 0.1 eV, is 0.34 per eV per atom. Its spin polarisation is 25%, in favour of the majority spin."]}, "run_times": {"this_calculation": ["VASP, MS2 single point, 3 runs (10 atoms, light settings): from 1.8 min (140 k-points) to 3.7 min (140 k-points, spin-polarised) on 4 vCPUs (Intel Xeon), summing to 7.5 min.", "VASP, MS2 single point, 2 runs (10 atoms, 294 k-points): 3.0 min and 6.1 min (spin-polarised) on 16 vCPUs (AMD EPYC).", "The learned potential PET-OMat, finite-difference Hessian to precondition DFT's relaxation, 3 runs (10 atoms): 12 to 14 s each on 4 vCPUs (AMD EPYC), summing to 39 s.", "VASP, MS2 relaxation, 2 runs (10 atoms): 6.8 min (294 k-points, 3 steps) and 10 min (120 k-points, spin-polarised, 5 steps) on 16 vCPUs (AMD EPYC).", "VASP, MS2 relaxation (10 atoms, 294 k-points, spin-polarised, 3 steps): 9.0 min on 32 vCPUs (AMD EPYC).", "VASP, MS2 single point with band energies (10 atoms, 294 k-points, bands at 216 k-points, spin-polarised): 18 min on 16 vCPUs (AMD EPYC).", "Together these used 17 vCPU-hours."]}}